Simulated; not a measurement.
{"formula": "Sc2Rh3Sn", "space_group": "P-3m1", "property": "magnetic moments under pressure", "method": {"name": "r²SCAN, from cells of slightly less and more volume with the shape and atoms relaxed, at 0 K", "program": "dft", "known_error": "In our tests of r²SCAN on three strongly magnetic metals, the net moment's fall with pressure was within 12% of the measured one in two of them, but three times too small in YFe₂, and in 29 crystals whose d ln m/d ln V was 1 or more, another meta-GGA found no magnetic order in half, and typically differed by a factor of two in the rest."}, "notes": ["The values leave out spin–orbit coupling."], "caution": "Some of these results are doubtful; see the notes after them.", "values": {"log_moment_slope_with_log_volume": 6.74, "hydrostatic_bulk_modulus_GPa": 163}, "structure": {"cell": {"a": 4.528, "c": 11.119}, "sites": [["Sc", "1a", 0, 0, 0], ["Sc", "1b", 0, 0, 0.5], ["Sc", "2d", "1/3", "2/3", 0.1704], ["Rh", "2c", 0, 0, 0.2484], ["Rh", "2d", "1/3", "2/3", 0.4194], ["Rh", "2d", "1/3", "2/3", 0.9177], ["Sn", "2d", "1/3", "2/3", 0.6673]], "relaxed_in": "r²SCAN", "starting_structure": "a calculated one from the Alexandria database"}, "ground_state": {"method": "r²SCAN", "program": "dft", "energy_above_hull_meV_per_atom": 18, "magnetic_order": "ferromagnetic", "kind_of_order_is_decided_in_this_method": false}, "notes_on_the_results": {"notes": ["With 2% less and more volume (steps of 0.02 in ln V), and the shape and atoms relaxed, in the same magnetic order, the pressure changes by +3.40 and −3.10 GPa, which is a bulk modulus of 163 GPa. Each 1% of volume changes a by 0.33% and c by 0.34%.", "The integral of the spin density's size, which is 0.11 μB per atom, changes by −13.41% when squeezed and by +13.56% when stretched, so d ln m/d ln V is 6.74. The net moment changes by −0.059 and +0.057 μB per formula unit.", "Its elastic constants didn't settle whether the structure is mechanically stable, and these results are for it with its symmetry kept.", "The remaining notes are on the crystal's structure and ground state.", "The magnetic order is undecided, since the lowest states are too close to rank with confidence. DFT often gives a metal weak moments that the real one lacks, so this one's may not be real."]}, "run_times": {"this_property": ["r²SCAN relaxation in a fixed cell, 5 runs (12 atoms, 605 k-points, spin-polarised): from 40 s (2 steps) to 75 s (3 steps) on 16 vCPUs (Intel Xeon), summing to 4.6 min."]}}